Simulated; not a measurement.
{"formula": "ZnSnAsP", "space_group": "I2_12_12_1", "property": "point defect", "of": {"defect": "Sn vacancy"}, "method": {"name": "r²SCAN supercell at one k-point, searched from several starting structures in PBEsol, corrected for its size, and set against HSE06's band edges", "program": "VASP 6.6.1, with our DFT code for the band edges and the permittivity, and pydefect 0.10.1 for the correction", "known_error": "This sort of defect wasn't checked systematically, but donors' levels deeper than 0.1 eV were 0.4 eV from measured ones on average, and anion vacancies' 0.6 eV; formation energies were 0.5 eV off for Schottky and Frenkel pairs, nearly all in halides, and a like calculation of neutral oxygen vacancies was 0.8 eV off."}, "notes": ["Charges from +2 to −4 were calculated, in a supercell of 48 atoms whose images lie 10.8 Å apart. There, at one mean-value k-point, away from Γ, VASP relaxed 52 defect structures with PBEsol, and then, with r²SCAN, the best at each charge that the defect held. A relaxation stops, often at its first step in the second functional, once it is predicted to gain under 4 meV more in the first or 8 meV in the second, and that gain is counted. One that runs out of steps may have up to 50 meV left. The size correction (after Kumagai and Oba) uses a static permittivity of 14.1 to 14.3 by axis."], "caution": "Some of these results are doubtful; see the notes after them.", "structure": {"cell": {"a": 5.737, "b": 5.766, "c": 11.557}, "sites": [["Zn", "4c", 0, 0.25, 0.1164], ["Sn", "4c", 0, 0.25, 0.6236], ["As", "4a", 0.779, 0, 0.25], ["P", "4b", 0.25, 0.0169, 0]], "relaxed_in": "r²SCAN", "starting_structure": "a calculated one, made by putting other elements into a structure from the Materials Project or the Crystallography Open Database and relaxing it with the learned potential PET-OMat"}, "values": {"host_band_gap_eV": 1.14, "stable_charges": [2, 0], "transition_levels": [{"charges": "+2/0", "above_valence_band_eV": 0.05, "below_conduction_band_eV": 1.09}], "formation_energy_with_fermi_level_at_valence_band_top_eV": {"+2": 1.64, "+1": 1.86, "0": 1.74, "-1": 3.48, "-2": 4.76, "-3": 5.85, "-4": 7.22}, "formation_energy_with_fermi_level_in_mid_gap_eV": 1.74, "growth_for_these_energies": {"favours_the_defect": "most", "chemical_potentials_from_elements_at_0_K_eV": {"Sn": -0.1}, "in_equilibrium_with": ["the phases into which the crystal would decompose, in its place", "solid ZnSnP₂ from the Materials Project", "solid ZnP₂ from the Materials Project"]}, "opposite_growth": {"chemical_potentials_from_elements_at_0_K_eV": {"Sn": 0.0}, "in_equilibrium_with": ["the phases into which the crystal would decompose, in its place", "elemental Sn"], "adds_to_formation_energy_eV": 0.1}, "capture_of_a_carrier": {"charge_before": 2, "captures": "electron", "zero_phonon_line_eV": 0.91, "relaxation_energy_eV": 0.2, "mean_phonon_energy_meV": null, "huang_rhys_factor": null, "classical_barrier_to_nonradiative_capture_eV": null, "emission_peak_if_radiative_eV": 0.71, "emission_width_at_300_K_eV": 0.25}}, "ground_state": {"method": "r²SCAN", "program": "our DFT code", "energy_above_hull_meV_per_atom": 5, "magnetic_order": "none"}, "notes_on_the_results": {"notes": ["Aligned by the mean electrostatic potential, HSE06's valence-band top lies 0.22 eV below r²SCAN's, and its conduction-band bottom 0.17 eV above r²SCAN's, whose gap is 0.75 eV with the supercell's settings. These values leave out spin–orbit coupling, which narrows the ground state's gap by 0.06 eV. Unless it is said below, a deep level stays put while those edges move, so its depth changes by that edge's shift.", "The level (+2/0) takes more than one electron at once (negative U), and there the charge +1 lies 0.18 eV higher.", "At a charge of 0, one As atom nearby moves 2.5 Å, into the empty site, and then has 2 P at 2.40 Å and 1 As at 2.52 Å. At a charge of +2, one As atom nearby moves 2.4 Å, into the empty site, and then has 2 P at 2.39 to 2.41 Å and 1 As at 2.50 Å.", "At a charge of −2 it or the atoms near it can rearrange, but the best such structure that was found misses being stable by 0.75 eV where it comes nearest: one As atom nearby moves 2.0 Å towards the site, and then has 2 P at 2.45 Å and 1 Zn at 2.66 Å.", "These energies put the crystal 5 meV per atom above its competing phases of other formulas, which is within the functional's error, so it is taken as level with them, which narrows the chemical potentials' range or fixes them.", "At a charge of +2 the defect can capture an electron from the conduction-band bottom, which frees 0.91 eV. The atoms then rearrange, by 28.7 amu^½ Å in mass-weighted distance, and give 0.20 eV to phonons, so the emission peaks at 0.71 eV. An atom moves by 1.5 Å or more, so that distance is too long if a like site lies nearer. By the forces that set off that motion, the phonons' mean energy is 21 meV, and so the Huang–Rhys factor is 9.6. That makes the band 0.15 eV wide at half its height in the cold, and 0.25 eV at 300 K. The two states' parabolas cross 0.61 eV up, which is the classical barrier to capture without light. Any error in HSE06's gap passes into these energies. This capture is at the level (+2/+1), 0.23 eV above the valence-band top and 0.91 eV below the conduction-band bottom. That isn't among the levels above, since the state at a charge of +1 misses being stable by 0.18 eV where it comes nearest. In that state, with one unpaired electron, one As atom nearby moves 2.5 Å, into the empty site, and then has 2 P at 2.39 Å and 1 As at 2.49 Å. One pair of parabolas doesn't describe so long a move, so the phonons' energy, the Huang–Rhys factor and the barrier can't be trusted. In our tests in GaN, this method's emission peaks were 0.15 to 0.9 eV too low.", "At a charge of −2 or above, the vacancy's holes can bond the anions around it in many ways. So further starting structures brought those anions together, or moved one towards the empty site. The most promising new structures, if any, were also relaxed in r²SCAN, and count where it finds them clearly lower. A still lower one isn't ruled out. That near the valence-band top, and at so high a charge, (+2/0) may not lie in the gap at all, given the error of the correction for the cell's size.", "At a charge of −1, where it isn't stable, the last carriers may be the band's own, which only so small a cell holds near the defect. The size correction reaches 3.2 eV, so the energy at a charge of −3 and −4 is less sure. The level (+2/0) lies inside r²SCAN's own valence band, and would leave the gap if it moved with that edge to HSE06's. At a charge of 0 and +2 it has in effect become As on Sn's site beside a vacancy of As. No barrier to that change was calculated, so a plain vacancy may persist, with other levels. Only the nearest neighbours are listed, so longer bonds may be left out.", "The remaining notes are on the crystal's structure and ground state.", "At its size, the gap in r²SCAN is typically 20 to 40% too narrow, by our tests, and can be under half the real one."]}, "run_times": {"this_property": ["Our DFT code, r²SCAN single point (8 atoms, 48 k-points): 7 s on 4 vCPUs (AMD EPYC).", "Our DFT code, HSE06 single point with band energies (8 atoms, 75 k-points, bands at 1 k-point): 56 s on 16 vCPUs (AMD EPYC).", "Our DFT code, r²SCAN single point with band energies (8 atoms, 5×5×5 k-mesh, bands at 4 k-points): 12 s on 4 vCPUs (AMD EPYC).", "Our DFT code, r²SCAN DFPT Γ-point phonons, permittivity and Born charges with their ground state (8 atoms, 200 k-points, further k-points of its own for the field's response): 6.9 min on 16 vCPUs (AMD EPYC).", "pydefect, finite-size charge corrections, 50 runs: 2 to 5 s each on 4 vCPUs, summing to 2.3 min.", "Its runs, timed or not, include those on the perfect crystal, and any on an element, but not those behind its hull of competing phases."]}}